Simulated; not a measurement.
{"formula": "NaPuCl6", "space_group": "Fm-3m", "property": "Bader charges", "method": {"name": "r²SCAN+U (U = 1 eV on Pu), with Bader's analysis of the density", "program": "our DFT code", "known_error": "In our tests on over 100 crystals, our DFT code's and VASP's mean charges of an element differed by 0.01 e in the median, and by about 0.3 e at most, in perchlorates, where our DFT code's match a calculation with all the electrons."}, "notes": ["A Bader charge is not an oxidation state: in a salt it's usually smaller, and in an alloy it also counts how the atoms share the space.", "Our own script averages the atoms' charges, and gives any maximum of the density on a bond between two like atoms of a non-metal or metalloid to those atoms.", "The values leave out spin–orbit coupling.", "The remaining notes are on the crystal's structure and ground state.", "r²SCAN+U can choose the wrong magnetic order, or give one to a crystal that really has none."], "caution": "The crystal's structure or ground state is in some doubt; see the notes after the results.", "values": {"mean_charges_e": {"Na": 0.9, "Pu": 2.33, "Cl": -0.54}, "mean_basin_volumes_Å3": {"Na": 9.7, "Pu": 16.6, "Cl": 34.7}}, "structure": {"cell": {"a": 10.648}, "sites": [["Na", "4a", 0, 0, 0], ["Pu", "4b", 0.5, 0.5, 0.5], ["Cl", "24e", 0.2638, 0, 0]], "relaxed_in": "r²SCAN+U (U = 1 eV on Pu)", "starting_structure": "a calculated one from the Alexandria database"}, "ground_state": {"method": "r²SCAN+U", "program": "our DFT code", "energy_above_hull_meV_per_atom": 111, "magnetic_order": "antiferromagnetic"}, "notes_on_the_results": {"notes": ["The basins leave out 22% of the cell, where the density is under 0.001 electrons per bohr³.", "The remaining notes are on the crystal's structure and ground state.", "The ground state's moments on plutonium are the spins alone, without the orbital moments that spin–orbit coupling brings. The real moments on plutonium, and their order, may be quite different, or they may vanish.", "The spins lie 7.5 Å or more apart and hardly couple, so they would be paramagnetic at all but the lowest temperatures."]}, "run_times": {"this_property": ["Our DFT code, r²SCAN+U single point with Bader charges (16 atoms, 64 k-points, spin-polarised): 74 s on 4 vCPUs (Intel Xeon)."]}}